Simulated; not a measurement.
{"formula": "Zr3N4", "space_group": "Fd-3m", "property": "Bader charges", "method": {"name": "r²SCAN, with Bader's analysis of the density", "program": "our DFT code", "known_error": "In our tests on over 100 crystals, our DFT code's and VASP's mean charges of an element differed by 0.01 e in the median, and by about 0.3 e at most, in perchlorates, where our DFT code's match a calculation with all the electrons."}, "notes": ["A Bader charge is not an oxidation state: in a salt it's usually smaller, and in an alloy it also counts how the atoms share the space.", "Our own script averages the atoms' charges, and gives any maximum of the density on a bond between two like atoms of a non-metal or metalloid to those atoms."], "caution": "The crystal's structure or ground state is in some doubt; see the notes after the results.", "values": {"mean_charges_e": {"Zr": 2.39, "N": -1.79}, "mean_basin_volumes_Å3": {"Zr": 11.4, "N": 15.3}}, "structure": {"origin_choice": 2, "cell": {"a": 9.138}, "sites": [["Zr", "8a", 0.125, 0.125, 0.125], ["Zr", "16d", 0.5, 0.5, 0.5], ["N", "32e", 0.2579, 0.2579, 0.2579]], "relaxed_in": "r²SCAN", "starting_structure": "a calculated one from the Materials Project"}, "ground_state": {"method": "r²SCAN", "program": "our DFT code", "energy_above_hull_meV_per_atom": 43, "magnetic_order": "none"}, "notes_on_the_results": {"notes": ["The remaining notes are on the crystal's structure and ground state.", "The crystal lies 43 meV per atom above another structure of this formula, one from the Materials Project in space group Pnma.", "At its size, the gap in r²SCAN is typically 20 to 40% too narrow, by our tests, and can be under half the real one."]}, "run_times": {"this_property": ["Our DFT code, r²SCAN single point with Bader charges (14 atoms, 6×6×6 k-mesh): 11 s on 4 vCPUs (AMD EPYC)."]}}